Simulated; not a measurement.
{"formula": "UAl3", "space_group": "Pm-3m", "property": "relaxed structure and ground state", "method": {"name": "r²SCAN+D3", "program": "dft", "in_general": "The crystal is relaxed with density functional theory in a plane-wave PAW code, using r²SCAN+D3, with spin. That is r²SCAN, a meta-GGA functional, with the D3(BJ) correction for dispersion forces. DFT starts from a learned potential's guess (PET-MAD or PET-OMat) where that lies near the starting structure, and from the starting structure too where the guess goes far. A few collinear magnetic orders are tried wherever a moment survives, and the relaxation keeps the starting symmetry unless such an order lowers it. All this is at 0 K, for perfectly ordered crystals, without zero-point energy, spin–orbit coupling or a Hubbard U. D3 adds an attraction between pairs of atoms, whose strength goes by their elements and their numbers of neighbours. It is used with Becke–Johnson damping and without its three-body term. D4 has one, but its pair terms differ too, since they depend on charges and have other fitted numbers. In the binding between layers, chains or molecules, that difference outweighed the triples in about half of 38 crystals that we compared. For some elements the pairs' strength can change abruptly with the number of neighbours, which put steps of up to 75 meV per atom in the energies of their measured crystals as we scaled the cells. Such steps turned up with Cr, Mn, Fe, Co, Ni, Ge, Mo, Tc, Ru, Pd, In, Sn, W, Re, Tl and Pb, though seldom with some of them.", "caveats": ["The moments on uranium are the spins alone, without the orbital moment, which opposes the spin and is usually as large or larger. The real moments on uranium, and their order, may be quite different, and in many such metals they vanish.", "Spin–orbit coupling, which is left out, splits the 5f bands of uranium, and DFT can miss strong correlation in them, so the real states at the Fermi level may be quite different.", "In our tests, r²SCAN's volumes for metals with moments on uranium ran from 4% too small to 7% too large."]}, "notes": ["A partly filled 5f shell has several states in r²SCAN, and a calculation can end in one that is up to 0.1 eV per atom above the lowest, with another gap and another ranking of the magnetic orders. In our tests, r²SCAN's volumes for metals with moments on uranium ran from 4% too small to 7% too large.", "The moments on uranium are the spins alone, without the orbital moment, which opposes the spin and is usually as large or larger. The real moments on uranium, and their order, may be quite different, and in many such metals they vanish.", "Uranium has no stable isotope, so this crystal is radioactive."], "caution": "Some of these results are doubtful; see the notes after them.", "structure": {"cell": {"a": 4.262}, "sites": [["U", "1a", 0, 0, 0], ["Al", "3c", 0, 0.5, 0.5]], "relaxed_in": "r²SCAN+D3", "starting_structure": "a calculated one from the Materials Project", "before_relaxation": {"space_group": "Pm-3m", "cell": {"a": 4.28}, "sites": [["U", "1a", 0, 0, 0], ["Al", "3c", 0, 0.5, 0.5]]}}, "values": {"volume_Å3_per_atom": 19.36, "density_g_per_cm3": 6.84, "formation_energy_eV_per_atom": -0.248, "band_gap_eV": 0.0, "magnetic_order": "antiferromagnetic", "net_spin_moment_μB_per_formula_unit": 0.0, "largest_atomic_spin_moment_μB": 2.28}, "notes_on_the_results": {"notes": ["Relaxed UAl₃: space group Pm-3m, 4 atoms in the primitive cell, 19.36 Å³ per atom, 6.84 g/cm³", "Neighbours: U has 12 Al at 3.01 Å [cuboctahedron]. Al has 4 U at 3.01 Å and 8 Al at 3.01 Å [cuboctahedron].", "Formation energy: −0.248 eV per atom, from α-U (space group Cmcm) and fcc Al (space group Fm-3m).", "Magnetism: antiferromagnetic, with no net moment. Spins are opposed in all of the U–U pairs at 4.26 Å and in none at 6.03 Å. The spins form alternating (111) layers, 2.5 Å apart. The moments within atomic spheres, whose radii are about 0.4 of each atom's shortest bond and so grow with it, are U ±2.28 μB.", "This is the lowest state found from five collinear starts. On the structure relaxed from parallel spins, rougher runs with fewer k-points give the states these energies in meV per U, by the share of U–U pairs that are opposed: this order (all at 4.26 Å), −160; 2/3 at 4.26 Å, −103; 1/3 at 4.26 Å, −51; parallel, 0. With the full k-points, and relaxed only where that promised a gain, this state lies 154 meV per U below parallel spins. Relaxing this order promised next to no gain, so its structure is the one to which the parallel start relaxed. The list leaves out the state without moments, which lies at +683.", "The fillings of the 5f orbitals in these states weren't compared, so some of the difference between them may not be a coupling of the spins. A test from parallel spins can end in the filling that they have here, and so can't rule that out.", "Band gap (r²SCAN+D3): none, so it is a metal. The density of states at the Fermi level, averaged over about 0.1 eV, is 0.51 per eV per atom. Spin–orbit coupling, which is left out, splits the 5f bands of uranium, and DFT can miss strong correlation in them, so the real states at the Fermi level may be quite different."]}, "run_times": {"this_calculation": ["r²SCAN+D3 single point, 8 runs: from 3 s (4 atoms, 500 k-points, light settings) to 41 s (8 atoms, 8×8×8 k-mesh, spin-polarised) on 4 vCPUs, summing to 2.1 min.", "r²SCAN+D3 relaxation (4 atoms, 500 k-points, spin-polarised, 5 steps): 29 s on 4 vCPUs (Intel Xeon).", "r²SCAN+D3 relaxation (4 atoms, 2,916 k-points, spin-polarised, 4 steps): 10 s on 16 vCPUs (AMD EPYC).", "r²SCAN+D3 single point with band energies (8 atoms, 8×8×8 k-mesh, bands at 68 k-points, spin-polarised): 8 s on 16 vCPUs (Intel Xeon).", "s-dftd3, D3 dispersion energies at several volumes (4 atoms): 1 s on 4 vCPUs (AMD EPYC).", "Together these used 15 vCPU-minutes."]}}